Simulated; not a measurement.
{"formula": "BaCu2GeS4", "space_group": "I222", "property": "band gap", "method": {"name": "HSE06, without phonons or spin–orbit coupling, but for the values that name the coupling", "program": "dft", "known_error": "In our tests on 80 compounds of Cu or Ag, HSE06 missed the measured gap by 0.35 eV on average, and was usually too narrow."}, "notes": ["Coordinates of k are in the reciprocal axes of the conventional cell."], "values": {"band_gap_eV": 1.73, "gap_type": "direct", "valence_top_at": "zone-boundary point k = (0, 0, 1)", "conduction_bottom_at": "zone-boundary point k = (0, 0, 1)", "least_direct_gap_eV": 1.73, "band_gap_with_spin_orbit_eV": 1.73}, "measured": ["Measured on BaCu2GeS4 (P3121): band gap 2.49 eV (UV-vis diffuse reflectance).", "Measured on BaCu2GeS4 (P3121): band gap 2.47 eV (powder).", "Measured on Cu2BaGeS4 (trigonal): band gap 2.47 eV."], "structure": {"cell": {"a": 6.201, "b": 7.338, "c": 8.093}, "sites": [["Ba", "2a", 0, 0, 0], ["Cu", "4j", 0, 0.5, 0.163], ["Ge", "2c", 0, 0, 0.5], ["S", "8k", 0.2118, 0.1702, 0.6618]], "relaxed_in": "r²SCAN", "starting_structure": "a calculated one from the Alexandria database"}, "ground_state": {"method": "r²SCAN", "program": "dft", "energy_above_hull_meV_per_atom": 38, "band_gap_eV": 0.89, "magnetic_order": "none"}, "notes_on_the_results": {"notes": ["Spin–orbit coupling doesn't change the gap in r²SCAN on this structure, and so is taken not to change HSE06's.", "The remaining notes are on the crystal's structure and ground state.", "The crystal lies 38 meV per atom above another structure of this formula, one from the Materials Project in space group P3_121."]}, "run_times": {"this_property": ["HSE06 single point with band energies (8 atoms, 5×5×5 k-mesh, bands at 1 k-point): 23 s on 16 vCPUs (AMD EPYC).", "r²SCAN+SOC single point with band energies (8 atoms, 96 k-points, with a search for the band edges over many further k-points): 25 s on 16 vCPUs (AMD EPYC).", "Together these used 13 vCPU-minutes.", "Of these, the runs added for a study of the band edges with spin–orbit coupling (methods run: r²SCAN+SOC) used 6.7 vCPU-minutes.", "A calculation may also rest on runs that weren't added for it."]}}